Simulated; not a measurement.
{"formula": "CsTl2AcBr6", "space_group": "R3", "property": "refractive index and optical absorption", "method": {"name": "r²SCAN+rVV10 by independent particles, moved to HSE06's gap, without excitons, local fields, phonons or spin–orbit coupling", "program": "dft", "known_error": "In our tests on 54 crystals with direct gaps over 1.2 eV, it missed the refractive index measured below the gap by 3% on average, while Abbe numbers were about a quarter too high, and absorption near the edge was often only half the measured."}, "notes": ["The onsets share the error of HSE06's gap. In our tests on ten halides of Tl or Pb, HSE06 without spin–orbit coupling missed the measured gap by 0.3 eV on average, either way.", "In our tests on five halides of Tl or Pb, HSE06's gap with the coupling was 0.4 to 1.0 eV narrower than the measured one.", "Coordinates of k are in the reciprocal axes of the conventional cell.", "The remaining notes are on the crystal's structure and ground state.", "Without spin–orbit coupling, the gap in r²SCAN+rVV10 of a halide of Tl or Pb is typically about 10% too narrow.", "With spin–orbit coupling a gap in r²SCAN+rVV10 is usually too narrow, so it needn't be nearer the real one than the gap without."], "caution": "Some of these results are doubtful; see the notes after them.", "values": {"refractive_index_at_long_wavelengths": 1.85, "electronic_permittivity": 3.42, "refractive_index_at_589_nm": 1.9, "refractive_index_at_589_nm_by_polarisation": {"across c": 1.91, "along c": 1.89}, "birefringence_at_long_wavelengths": 0.023, "birefringence_at_589_nm": 0.027, "abbe_number": 22, "onset_of_direct_absorption_at_1_per_μm_eV": 4.87, "onset_above_band_gap_eV": 0.26, "onset_of_direct_absorption_at_10_per_μm_eV": 4.88, "direct_absorption_at_589_nm_per_μm": 0, "efficiency_of_an_ideal_solar_cell_0.5_μm_thick_by_direct_absorption_percent": 0.0}, "structure": {"cell": {"a": 8.459, "c": 20.473}, "sites": [["Cs", "3a", 0, 0, 0], ["Tl", "3a", 0, 0, 0.219], ["Tl", "3a", 0, 0, 0.7399], ["Ac", "3a", 0, 0, 0.5266], ["Br", "9b", 0.0429, 0.7071, 0.1211], ["Br", "9b", 0.0882, 0.3758, 0.292]], "relaxed_in": "r²SCAN+rVV10", "starting_structure": "a calculated one from the Alexandria database"}, "ground_state": {"method": "r²SCAN+rVV10", "program": "dft", "energy_above_hull_meV_per_atom": 90, "magnetic_order": "none"}, "notes_on_the_results": {"notes": ["Every transition is moved up by 0.49 eV, which makes the least direct gap 4.87 eV, as in HSE06. The band gap in HSE06 is 4.60 eV, and without phonons nothing is absorbed between the two.", "The transition across r²SCAN+rVV10's least direct gap, at a point near k = (0.07, 0.02, 0), is allowed: its Kane energy 2|p|²/m is 1.04 eV, as a mean over polarisations (0.30 across c and 2.5 along c).", "Up to 12 eV, the mean ε₂, smoothed by 0.1 eV, has peaks of 5.4 at 6.6 eV and 3.9 at 8.5 eV.", "Spin–orbit coupling, which is left out, narrows the least direct gap by 0.62 eV, and may move the onsets by as much.", "The remaining notes are on the crystal's structure and ground state.", "The crystal's relaxation moved far from the starting structure."]}, "run_times": {"this_property": ["HSE06 single point with band energies (10 atoms, 16 k-points, bands at 5 k-points): 57 s on 16 vCPUs (Intel Xeon).", "r²SCAN+rVV10 single point with independent-particle optics, 2 runs (10 atoms, 50 k-points): 90 s (1 k-point for the optics, 44 empty bands) and 8.7 min (83 empty bands, k·p interpolation between the k-points) on 4 vCPUs (Intel Xeon).", "Together these used 56 vCPU-minutes."]}}